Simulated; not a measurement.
{"formula": "Mg3NpZr2N6", "space_group": "C2/m", "property": "band gap", "method": {"name": "HSE06, without phonons or spin–orbit coupling", "program": "dft", "known_error": "We have no test on such magnets, and in our tests on four magnetic dioxides of actinides HSE06 missed the measured gap by 0.3 eV on average."}, "notes": ["Whether the gap is direct is judged in the zone of the magnetic cell, which is twice as large as the crystal's primitive cell and folds its bands.", "Spin–orbit coupling, which is left out, splits the 5f bands of neptunium, and may change this gap markedly.", "HSE06 with spin–orbit coupling isn't set up here for magnets.", "The remaining notes are on the crystal's structure and ground state.", "A partly filled 5f shell has several states in r²SCAN, and a calculation can end in one that is up to 0.1 eV per atom above the lowest, with another gap and another ranking of the magnetic orders.", "The ground state's moments on neptunium are the spins alone, without the orbital moments that spin–orbit coupling brings. The real moments on neptunium, and their order, may be quite different, or they may vanish.", "r²SCAN puts the filled 5f levels of neptunium too high and the empty ones too low, so the real gap may be much wider than r²SCAN's.", "The ground state's two gaps alone don't show whether spin–orbit coupling has inverted the bands.", "r²SCAN can choose the wrong magnetic order, or give one to a crystal that really has none."], "structure": {"cell": {"a": 14.108, "b": 3.264, "c": 6.403, "beta": 101.03}, "sites": [["Mg", "2a", 0, 0, 0], ["Mg", "4i", 0.3284, 0, 0.6653], ["Np", "2c", 0, 0, 0.5], ["Zr", "4i", 0.3313, 0, 0.1596], ["N", "4i", 0.1673, 0, 0.5965], ["N", "4i", 0.1712, 0, 0.08], ["N", "4i", 0.4934, 0, 0.2429]], "relaxed_in": "r²SCAN", "starting_structure": "a calculated one from the Alexandria database"}, "values": {"band_gap_eV": 1.15, "gap_type": "indirect", "least_direct_gap_eV": 1.25, "band_gap_with_spin_orbit_eV": null}, "ground_state": {"method": "r²SCAN", "program": "dft", "energy_above_hull_meV_per_atom": 48, "band_gap_eV": 0.36, "band_gap_with_spin_orbit_eV": 0.2, "magnetic_order": "antiferromagnetic"}, "run_times": {"this_property": ["HSE06 single point with band energies (24 atoms, 30 k-points, bands at 8 k-points, spin-polarised): 61 min on 16 vCPUs (Intel Xeon).", "PBEsol+U single point, 2 runs (24 atoms, 15 k-points, spin-polarised): 29 to 37 s each on 4 vCPUs (Intel Xeon).", "PBEsol+U single point (24 atoms, 15 k-points, spin-polarised): 53 s on 16 vCPUs (Intel Xeon).", "PBEsol+U search for the lowest filling of the orbitals (24 atoms, 15 k-points, spin-polarised, light settings): 5.3 min on 4 vCPUs (Intel Xeon).", "HSE06 single point with band energies, with its SCF unconverged, 2 runs (24 atoms, 30 k-points, bands at 8 k-points, spin-polarised): 4.2 to 6.5 min each on 16 vCPUs.", "Together these used 20 vCPU-hours."]}}